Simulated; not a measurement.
{"formula": "Zn2InO2(PO4)", "space_group": "C2/c", "property": "band gap under pressure", "method": {"name": "r²SCAN, from cells of slightly less and more volume with the shape and atoms relaxed, at 0 K", "program": "dft", "known_error": "In our tests of r²SCAN on nine mostly stiff crystals without moments, the gap's dE/d ln V was on average 1.0 eV from the measured one and its dE/dP 7 meV per GPa, though a soft crystal's error per GPa can be many times that."}, "notes": ["The remaining notes are on the crystal's structure and ground state.", "The gap in r²SCAN is typically 20 to 30% too narrow, by our tests."], "caution": "Some of these results are doubtful; see the notes after them.", "values": {"gap_slope_with_pressure_meV_per_GPa": 17.0, "gap_slope_with_log_volume_eV": -2.09, "least_direct_gap_slope_with_log_volume_eV": -2.01, "hydrostatic_bulk_modulus_GPa": 123}, "structure": {"cell": {"a": 11.473, "b": 6.41, "c": 6.545, "beta": 105.05}, "sites": [["Zn", "8f", 0.2326, 0.0837, 0.1397], ["In", "4e", 0, 0.8083, 0.25], ["P", "4e", 0, 0.3308, 0.25], ["O", "8f", 0.039, 0.1817, 0.0942], ["O", "8f", 0.1018, 0.4732, 0.3688], ["O", "8f", 0.1861, 0.1319, 0.8147]], "relaxed_in": "r²SCAN", "starting_structure": "a calculated one from the Alexandria database"}, "ground_state": {"method": "r²SCAN", "program": "dft", "energy_above_hull_meV_per_atom": 36, "band_gap_eV": 2.8, "magnetic_order": "none"}, "notes_on_the_results": {"notes": ["With 2% less and more volume (steps of 0.02 in ln V), and the shape and atoms relaxed, the pressure changes by +2.56 and −2.38 GPa, which is a bulk modulus of 123 GPa. Each 1% of volume changes a by 0.24%, b by 0.28% and c by 0.44%, and the angles too.", "The r²SCAN gap changes by +42 meV when squeezed and by −42 meV when stretched, so dE/d ln V is −2.09 eV and dE/dP is 17.0 meV per GPa.", "The least direct gap changes by +41 meV when squeezed and by −39 meV when stretched, so its dE/d ln V is −2.01 eV and its dE/dP is 16.3 meV per GPa.", "A small strain leads to a lower energy, so the structure may be unstable, and these results are for it with its symmetry kept."]}, "run_times": {"this_property": ["r²SCAN relaxation in a fixed cell, 7 runs (20 atoms, 180 k-points): from 12 s (2 steps) to 28 s (6 steps) on 16 vCPUs (AMD EPYC), summing to 2.4 min.", "r²SCAN single point with band energies, 3 runs (20 atoms, 48 k-points, bands at 47 k-points): 6 to 17 s each on 16 vCPUs, summing to 30 s.", "Together these used 46 vCPU-minutes."]}}